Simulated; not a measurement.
{"formula": "IrPt2", "space_group": "I4/mmm", "property": "optical response and colour of a metal", "method": {"name": "r²SCAN", "program": "dft", "known_error": "In our tests on 21 metals, its reflectance near 633 nm missed the measured one by 4 percentage points in the median, but by 19 to 28 in copper, TiN and AuAl₂, and in an earlier test by 38 in VN."}, "notes": ["The spectrum is that of independent particles, without local fields or spin–orbit coupling. The free electrons' damping isn't calculated, but taken as 0.1 eV. The transitions between bands are smeared by 0.1 eV, and their lifetimes, which would smooth peaks and dips, are left out.", "A reflectance is a flat surface's at normal incidence, and the colour is that of its mirror reflection in daylight. They and ε are means over polarisations. The film is free-standing and has that mean ε, and the sunlight is AM1.5G. The sphere is far smaller than the wavelength, and a value for a range is a mean over photon energy.", "The lowest plasmon is taken as the first energy at which ε₁ rises through zero with an ε₂ under 2, or under 5 if that zero is sharp."], "values": {"unscreened_plasma_energy_of_free_electrons_eV": 7.9, "least_unscreened_plasma_energy_over_polarisations_eV": 7.83, "polarisation_of_plasmon_and_onset": "none, as they are those of the mean ε", "lowest_plasmon_eV": null, "interband_onset_eV": null, "reflectance_percent": {"450 nm": 74, "550 nm": 75, "633 nm": 78, "650 nm": 78}, "permittivity_at_633_nm": {"ε1": -25, "ε2": 26}, "interband_ε2": {"0.5 eV": 150, "0.75 eV": 92, "1 eV": 60, "1.25 eV": 46, "1.5 eV": 35, "2 eV": 25, "3 eV": 13, "5 eV": 4.7}, "plasmonic_quality_−ε1/ε2_at_633_nm": 0.97, "colour_CIELAB": {"L*": 90, "a*": 0, "b*": 2, "C*": 2}, "sunlight_absorbed_by_an_opaque_piece_percent": 19, "daylight_through_a_10_nm_film_percent": 13, "width_of_hyperbolic_range_eV": 0.0, "absorption_of_a_small_sphere_in_water_um2_per_um3": {"400 to 700 nm": 8.9, "700 to 1350 nm": 1.7}, "mean_interband_ε2_from_800_to_2500_nm": 69}, "structure": {"cell": {"a": 2.768, "c": 11.695}, "sites": [["Ir", "2a", 0, 0, 0], ["Pt", "4e", 0, 0, 0.337]], "relaxed_in": "r²SCAN", "starting_structure": "a calculated one from the Alexandria database"}, "ground_state": {"method": "r²SCAN", "program": "dft", "energy_above_hull_meV_per_atom": 82, "magnetic_order": "none"}, "notes_on_the_results": {"notes": ["The free electrons' plasma energy is 7.90 eV (7.9 across c and 7.8 along c). The mean ε₁ first rises through zero at 6.84 eV, but with an ε₂ of 3.0 that is too damped to count as a plasmon. With such a loss a zero counts only if its width is under a fifth of its energy, and this one's width is 2.46 eV. The mean ε has no plasmon up to 24 eV.", "The mean ε₂ of the transitions between bands is already over 1 at 0.3 eV, the lowest energy that is looked at, so no onset is given.", "At 633 nm, depending on the polarisation, it reflects 79% across c and 75% along c, a contrast of 4 points.", "The absorption of a small sphere of it in water has no strong, clear peak between 0.5 and 5 eV, but rises to 105 μm² per μm³ by 5 eV. The sphere's plasmon needs ε₁ near −3.5 and a small ε₂.", "From 6.81 eV to 6.90 eV, ε₁ is negative for one polarisation and positive for another. But to count as hyperbolic it has to be larger in size than ε₂ in both, and no such range is 0.05 eV wide. Within that stretch it comes nearest at 6.85 eV, where ε is 0.12 + 3.0i across c and −0.14 + 3.0i along c."]}, "run_times": {"this_property": ["r²SCAN single point with independent-particle optics (3 atoms, 1,600 k-points, 59 bands, k·p interpolation between the k-points): 59 s on 4 vCPUs (Intel Xeon)."]}}